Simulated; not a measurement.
{"formula": "La2MnN3", "space_group": "Immm", "property": "dielectric response", "method": {"name": "r²SCAN+U (U = 1.7 eV on Mn) finite displacements for the vibrations and the Born charges, by forces and Berry phases, and PBEsol+U (U = 3.9 eV on Mn) perturbation theory for the electronic permittivity, at 0 K, in its magnetic order and averaged over that order's domains", "program": "dft", "known_error": "In our tests on magnetic insulators, nearly all with a U, PBEsol's electronic permittivity on its own structures was typically 17% above the measured one (17 crystals, whose mean errors ran from 5 to 40%), and in CrN, where it stood in as it does here, both permittivities were about 35% above those of one measured film."}, "notes": ["The remaining notes are on the crystal's structure and ground state.", "r²SCAN can choose the wrong magnetic order, or give one to a crystal that really has none."], "caution": "Some of these results are doubtful; see the notes after them.", "values": {"static_permittivity": null, "electronic_permittivity": null, "ionic_permittivity": null, "refractive_index": null, "principal_refractive_indices": null, "birefringence": null, "reflectance_below_the_gap": null, "electronic_polarisability_Å3_per_formula_unit": null, "static_permittivity_tensor": null, "electronic_permittivity_tensor": null, "born_charges_e": null, "infrared_active_frequencies_cm-1": null, "permittivity_that_each_adds": null, "other_optical_frequencies_cm-1": null, "highest_polar_longitudinal_frequency_cm-1": null}, "structure": {"cell": {"a": 3.624, "b": 3.911, "c": 12.909}, "sites": [["La", "4i", 0, 0, 0.3507], ["Mn", "2a", 0, 0, 0], ["N", "2d", 0.5, 0, 0.5], ["N", "4i", 0, 0, 0.1571]], "relaxed_in": "r²SCAN", "starting_structure": "a guess, made by putting other elements into another crystal's structure, and relaxing or resizing it with learned potentials"}, "ground_state": {"method": "r²SCAN", "program": "dft", "energy_above_hull_meV_per_atom": 0, "magnetic_order": "antiferromagnetic"}, "notes_on_the_results": {"notes": ["In r²SCAN the gap is under 0.3 eV, so the crystal was relaxed again in r²SCAN+U, with a U of 1.7 eV on Mn. These results are for that crystal, and the structure that is given is the one from which it began. The new cell is 1.0% larger, and its gap on the k-mesh is 0.42 eV.", "The numbers that follow are only as calculated, and are too unsure to count as results. In PBEsol+U the least direct gap is only 0.27 eV, under our limit of 0.3 eV, below which the response to a field may not be converged.", "Perturbation theory here doesn't take r²SCAN with spin, so the electronic permittivity is PBEsol+U's, on the same structure. HSE06 gave no electronic permittivity. The response to a field didn't converge with the k-points of our usual mesh, and no finer one was run. So PBEsol stood in for HSE06, with a U of 3.9 eV on Mn. In our tests PBEsol+U's value was 8 to 34% above HSE06's in seven magnets, and 81% in one with a narrow gap, so it doesn't compare well with another crystal's in HSE06.", "Electronic permittivity ε∞, with the ions held: 10.69 along a, 12.28 along b and 21.77 along c, with a mean of 14.91. Well below the gap and above the vibrations, the mean gives a refractive index of 3.862, and the birefringence is 1.397.", "Born charges in e, as means over directions: La +4.13 (principal values +3.62, +4.38 and +4.40), Mn +3.32 (principal values +0.55, +4.62 and +4.80), N1 −3.90 (principal values −5.75, −3.24 and −2.70), N2 −3.85 (principal values −5.07, −3.32 and −3.15).", "Static permittivity, with the ions free and the cell held: 53.6 along a, 31.3 along b and 52.1 along c, with a mean of 45.7. Of the 30.8 that the ions add to the mean permittivity, 12.0 comes from the vibration at 134 cm⁻¹ (kinetic energy 83% N and 11% La), 6.31 from that at 328 cm⁻¹ (57% N and 43% Mn) and 3.52 from that at 216 cm⁻¹ (42% Mn, 33% N and 25% La). The polar vibrations' mean frequency, weighted by what each adds and taken over inverse squares, is 181 cm⁻¹.", "Optical vibrations at Γ, without the longitudinal shift, in cm⁻¹: 94, 125, 134*, 166, 182*, 182*, 187, 216*, 318*, 328*, 337, 367*, 477*, 503, 537*. Those marked * are infrared-active. The lowest optical vibration's kinetic energy is 88% La and 12% N, and the highest one's 89% N and 11% Mn. With the field that a long polar wave brings, the highest frequency in any direction is 649 cm⁻¹, and that vibration's kinetic energy is 84% N and 15% Mn.", "A comparison in PBEsol, with a U of 3.9 eV on Mn, on the crystal relaxed again, gave no result. In PBEsol+U the least direct gap is only 0.26 eV, under our limit of 0.3 eV, below which the response to a field may not be converged. That relaxation, and any run in PBEsol with phonons or Berry phases, count in this record's times, but not in its values.", "The remaining notes are on the crystal's structure and ground state.", "Calculated moments can open a gap as narrow as this crystal's in one that is really a metal, as r²SCAN's do in TaSe₂, though a real gap may also be wider."]}, "run_times": {"this_property": ["r²SCAN+U single point, 4 runs (12 atoms, spin-polarised): from 10 s (36 k-points, light settings) to 16 s (60 k-points) on 4 vCPUs (AMD EPYC), summing to 50 s.", "r²SCAN+U single point, 2 runs (12 atoms, spin-polarised): 11 s (200 k-points) and 15 s (288 k-points) on 16 vCPUs (AMD EPYC).", "r²SCAN+U search for the lowest filling of the orbitals, 2 runs (12 atoms, 20 k-points, spin-polarised, light settings): 9 to 10 s each on 4 vCPUs (AMD EPYC).", "r²SCAN+U relaxation (12 atoms, 108 k-points, spin-polarised, 6 steps): 15 s on 16 vCPUs (AMD EPYC).", "r²SCAN+U single point with band energies, 3 runs (12 atoms, 200 k-points, spin-polarised): from 14 s (bands at 74 k-points) to 26 s (bands at 199 k-points) on 16 vCPUs (AMD EPYC), summing to 54 s.", "r²SCAN+U finite-difference Γ-point phonons with their ground state (12 atoms, 200 k-points, spin-polarised): 3.0 min on 16 vCPUs (AMD EPYC).", "r²SCAN+U single point with Berry-phase polarisation, 11 runs (12 atoms, 7×7×7 k-mesh, spin-polarised): 14 to 75 s each on 16 vCPUs, summing to 7.7 min.", "HSE06 single point (12 atoms, 48 k-points, spin-polarised): 4.2 min on 16 vCPUs (AMD EPYC).", "HSE06 DFPT permittivity and Born charges with their ground state (12 atoms, 48 k-points, spin-polarised): 26 min on 32 vCPUs (AMD EPYC).", "PBEsol+U single point, 8 runs (12 atoms, spin-polarised): from 7 s (36 k-points, light settings) to 31 s (200 k-points) on 4 vCPUs (AMD EPYC), summing to 1.9 min.", "PBEsol+U single point (12 atoms, 288 k-points, spin-polarised): 11 s on 16 vCPUs (AMD EPYC).", "PBEsol+U search for the lowest filling of the orbitals, 3 runs (12 atoms, 20 k-points, spin-polarised, light settings): 5 to 7 s each on 4 vCPUs (AMD EPYC), summing to 17 s.", "PBEsol+U single point with band energies, 4 runs (12 atoms, spin-polarised): from 12 s (200 k-points, bands at 27 k-points) to 26 s (200 k-points, bands at 199 k-points) on 16 vCPUs (AMD EPYC), summing to 76 s.", "PBEsol+U DFPT permittivity and Born charges with their ground state (12 atoms, 200 k-points, further k-points of its own for the field's response, spin-polarised): 3.4 min on 16 vCPUs (AMD EPYC).", "PBEsol+U relaxation (12 atoms, 108 k-points, spin-polarised, 6 steps): 12 s on 16 vCPUs (AMD EPYC).", "Together these used 20 vCPU-hours."]}}